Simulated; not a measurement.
{"formula": "BaCa2LaAu", "space_group": "P4/mmm", "property": "optical response and colour of a metal", "method": {"name": "r²SCAN", "program": "dft", "known_error": "In our tests on 21 metals, its reflectance near 633 nm missed the measured one by 4 percentage points in the median, but by 19 to 28 in copper, TiN and AuAl₂, and in an earlier test by 38 in VN."}, "notes": ["The spectrum is that of independent particles, without local fields or spin–orbit coupling. The free electrons' damping isn't calculated, but taken as 0.1 eV. The transitions between bands are smeared by 0.1 eV, and their lifetimes, which would smooth peaks and dips, are left out.", "A reflectance is a flat surface's at normal incidence, and the colour is that of its mirror reflection in daylight. They and ε are means over polarisations. The film is free-standing and has that mean ε, and the sunlight is AM1.5G. The sphere is far smaller than the wavelength, and a value for a range is a mean over photon energy.", "r²SCAN puts the filled d bands of Au too high, so any transitions from them begin too low, in a true metal by some tenths of an eV. r²SCAN misplaces the f levels of La, so the transitions from or to them are unreliable.", "The lowest plasmon is taken as the first energy at which ε₁ rises through zero with an ε₂ under 2, or under 5 if that zero is sharp. The strongest peak of energy loss can lie far higher."], "values": {"unscreened_plasma_energy_of_free_electrons_eV": 2.5, "least_unscreened_plasma_energy_over_polarisations_eV": 2.33, "polarisation_of_plasmon_and_onset": "along c", "lowest_plasmon_eV": 3.93, "interband_onset_eV": null, "width_of_clear_window_above_plasmon_eV": 0.0, "reflectance_percent": {"450 nm": 55, "550 nm": 58, "633 nm": 59, "650 nm": 59}, "permittivity_at_633_nm": {"ε1": -6.6, "ε2": 11}, "interband_ε2": {"0.5 eV": 48, "0.75 eV": 31, "1 eV": 28, "1.25 eV": 22, "1.5 eV": 17, "2 eV": 11, "3 eV": 4.2, "5 eV": 2.9}, "plasmonic_quality_−ε1/ε2_at_633_nm": 0.58, "colour_CIELAB": {"L*": 81, "a*": -1, "b*": 2, "C*": 3}, "sunlight_absorbed_by_an_opaque_piece_percent": 40, "daylight_through_a_10_nm_film_percent": 41, "width_of_hyperbolic_range_eV": 0.0, "absorption_of_a_small_sphere_in_water_um2_per_um3": {"400 to 700 nm": 39, "700 to 1350 nm": 7.4}, "mean_interband_ε2_from_800_to_2500_nm": 28}, "structure": {"cell": {"a": 5.969, "c": 5.836}, "sites": [["Ba", "1a", 0, 0, 0], ["Ca", "2e", 0, 0.5, 0.5], ["La", "1c", 0.5, 0.5, 0], ["Au", "1d", 0.5, 0.5, 0.5]], "relaxed_in": "r²SCAN", "starting_structure": "a calculated one from the Alexandria database"}, "ground_state": {"method": "r²SCAN", "program": "dft", "energy_above_hull_meV_per_atom": 83, "magnetic_order": "none"}, "notes_on_the_results": {"notes": ["The free electrons' plasma energy is 2.50 eV (2.3 across c and 2.8 along c). The plasmon is given for light polarised along c, where the crystal conducts best. That polarisation's ε₁ first rises through zero at 0.59 eV, but with an ε₂ of 45 that is too damped to count as a plasmon. The lowest zero that is sharp, or has little loss, is the plasmon at 3.93 eV. By axis, the lowest plasmons are: 4.29 eV across c and 3.93 eV (a zero at 0.59 eV is too damped) along c.", "Up to 8 eV, the mean ε₂ of the transitions between bands has a local peak of 3.4 at 5.9 eV. For light polarised along c, the ε₂ of the transitions between bands is already over 1 at 0.3 eV, the lowest energy that is looked at, so no onset is given. It is over 1 at the plasmon, so no clear window, in which it would stay under 1, opens there.", "At 633 nm, depending on the polarisation, it reflects 56% across c and 64% along c, a contrast of 7 points by the unrounded values.", "Between 0.5 and 5 eV, a small sphere of it in water absorbs with its most prominent peak at 3.28 eV, where its cross-section for each volume is 120 μm² per μm³ and ε is −2.6 + 2.3i for the polarisation that absorbs most. The sphere's plasmon needs ε₁ near −3.5 and a small ε₂.", "From 4.55 eV to 6.01 eV, ε₁ is negative for one polarisation and positive for another, and that is the widest of several such stretches. But to count as hyperbolic it has to be larger in size than ε₂ in both, and no such range is 0.05 eV wide. Within that stretch it comes nearest at 5.72 eV, where ε is 0.98 + 2.8i across c and −1.2 + 3.5i along c."]}, "run_times": {"this_property": ["r²SCAN single point with independent-particle optics (5 atoms, 288 k-points, 113 bands, k·p interpolation between the k-points): 98 s on 4 vCPUs (Intel Xeon)."]}}